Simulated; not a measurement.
{"formula": "Be2Sn2As3P", "space_group": "C2", "property": "refractive index and optical absorption", "method": {"name": "r²SCAN by independent particles, moved to HSE06's gap, without excitons, local fields, phonons or spin–orbit coupling", "program": "dft", "known_error": "In our tests on 54 crystals with direct gaps over 1.2 eV, it missed the refractive index measured below the gap by 3% on average, while Abbe numbers were about a quarter too high, and absorption near the edge was often only half the measured."}, "notes": ["The onsets share the error of HSE06's gap. In our tests on 150 semiconductors to which it gave 1 to 4 eV, HSE06 missed the measured gap by 0.3 eV on average, and was up to about 1 eV too narrow in ionic ones.", "Coordinates of k are in the reciprocal axes of the conventional cell."], "caution": "Some of these results are doubtful; see the notes after them.", "values": {"refractive_index_at_long_wavelengths": 3.26, "electronic_permittivity": 10.6, "refractive_index_at_589_nm": 3.89, "refractive_index_at_589_nm_by_polarisation": {"at 11° from a": 3.72, "along b": 3.95, "at 15° from c": 3.98}, "birefringence_at_long_wavelengths": 0.158, "birefringence_at_589_nm": 0.26, "abbe_number": null, "onset_of_direct_absorption_at_1_per_μm_eV": 1.94, "onset_above_band_gap_eV": 0.58, "onset_of_direct_absorption_at_10_per_μm_eV": 2.49, "direct_absorption_at_589_nm_per_μm": 2.5, "efficiency_of_an_ideal_solar_cell_0.5_μm_thick_by_direct_absorption_percent": 15.7}, "structure": {"cell": {"a": 12.473, "b": 5.562, "c": 5.56, "beta": 116.28}, "sites": [["Be", "4c", 0.1214, 0, 0.3804], ["Sn", "4c", 0.1241, 0.4877, 0.87], ["As", "2a", 0, 0.7955, 0], ["As", "4c", 0.2499, 0.7439, 0.6951], ["P", "2b", 0, 0.1954, 0.5]], "relaxed_in": "r²SCAN", "starting_structure": "a calculated one from the Open Quantum Materials Database"}, "ground_state": {"method": "r²SCAN", "program": "dft", "energy_above_hull_meV_per_atom": 3, "magnetic_order": "none"}, "notes_on_the_results": {"notes": ["Every transition is moved up by 0.34 eV, which makes the least direct gap 1.54 eV, as in HSE06. The band gap in HSE06 is 1.36 eV, and without phonons nothing is absorbed between the two.", "The transition across r²SCAN's least direct gap, at a point near k = (0.08, 0, 0), is forbidden or nearly so: its Kane energy 2|p|²/m is under 0.01 eV. The first transition at that point whose mean Kane energy is 1 eV or more lies 0.41 eV higher.", "Direct absorption that is under 1 per μm, but can still matter in a thick piece, begins at the least direct gap of 1.54 eV.", "Some polarisation reaches 1 per μm at 1.90 eV, and at 2.11 eV all of them do, a spread of 0.20 eV.", "Up to 9 eV, the mean ε₂, smoothed, has peaks of 12 at 3.0 eV and 22 at 4.6 eV.", "Light of 589 nm lies above the direct gap, so the index there is the real part of a complex one, which we haven't tested and which can change fast with the wavelength. The mean index rises by 0.5877 from 656 to 486 nm, for an Abbe number of 4.9, which doesn't count, since the crystal absorbs at or near those wavelengths.", "Sunlight (AM1.5G) offers 34.3 mA/cm² above the band gap of 1.36 eV, of which a film 500 nm thick on a mirror, with no reflection at its front, absorbs 16.3. With only the radiative loss of a perfect absorber with that gap, a film's efficiency would be 15.7%.", "Spin–orbit coupling, which is left out, narrows the least direct gap by 0.10 eV, and may move the onsets by as much.", "The remaining notes are on the crystal's structure and ground state.", "At its size, the gap in r²SCAN is typically 20 to 40% too narrow, by our tests, and can be under half the real one."]}, "run_times": {"this_property": ["HSE06 single point with band energies (8 atoms, 5×5×5 k-mesh, bands at 3 k-points): 72 s on 16 vCPUs (AMD EPYC).", "r²SCAN single point with independent-particle optics, 2 runs (8 atoms, 200 k-points): 19 s (1 k-point for the optics, 13 empty bands) and 6.9 min (34 empty bands) on 4 vCPUs (AMD EPYC).", "Together these used 48 vCPU-minutes."]}}